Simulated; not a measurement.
{"material": "amorphous SiO₂/largely crystalline HfO₂ with an oxide layer of 75% Ti and 25% Mg", "family": "dipole layers between amorphous silica and largely crystalline hafnia", "design": {"dopant": "Mg", "codopant": "Ti", "share": 75}, "added_cations_1e14_per_cm2": {"Mg": 1.81, "Ti": 5.44}, "method": "Learned potentials made this structure. NEP89 quenched the two films, and PET-MAD relaxed them, and then, with every mass set to 25 u, melted the middle of the stack at 5000 K, held it at 3200 K for 4.5 ps, cooled it to 1400 K in 9 ps and then to 100 K, and relaxed it. r²SCAN at 500 eV (PAW, Γ point, dipole correction) then relaxed it for up to 12 steps, towards 0.12 eV/Å. Atoms tagged 0 stayed where the potentials put them, and those tagged 2 moved as one body. The undoped stacks' and crystalline oxides' values were calculated beforehand in the DFT code, with the same PAW files. A threshold shift is the vacuum step of a blank, which is the same stack with a layer of HfO₂, less this stack's.", "check_against_measurements": "This method missed its check: for six elements, differences between mean shifts were 0.32 V off, where 0.25 was allowed and predicting no change gives 0.44. That supports a large change's direction, and not its size. The other quantities are unchecked. Measured with Ti alone, in other stacks: about +0.25 V for 1 nm of its oxide (Maeng et al., Applied Physics Letters 96, 082905, 2010).", "limits": "There is no silicon channel, gate metal or fixed charge, and the layer was put at the interface by hand. The potentials have no explicit long-range electrostatics. PET-MAD's energies favour large dipoles more than r²SCAN's do, so it probably exaggerates differences between layers. The slab's free faces can set its gap. The melt's height is fixed by an assumed volume for each oxide, which the added thickness mostly repeats.", "note": "This is one small glass. Its step scatters from glass to glass by 0.6 to 1.2 V, depending on the layer, so only the mean of many is a prediction. A state's shares are as the DFT code divides it among the atoms, and another division would give other shares.", "zero_of_the_shifts": "The blank only adds HfO₂ to HfO₂, which should shift nothing, yet its vacuum step lies 0.26 ± 0.05 V from that of the stack with no layer, for an unknown cause. So the zero of these shifts is unsure by about that much, and those from the blank were mostly more negative than the measured ones. This layer's mean shift is negative from the blank and positive from the stack with no layer, so the calculation doesn't show which way it moves a threshold.", "threshold_shift_of_all_cells_V": {"mean": -0.209, "standard_error": 0.064, "cells": 125, "mean_from_the_stack_with_no_layer": 0.057}, "r2SCAN": {"vacuum_step_hafnia_less_silica_eV": -2.165, "slab_gap_eV": 3.433, "highest_filled_state_shares": {"O": 0.94, "Si": 0.02, "Hf": 0.02, "Ti": 0.01, "Mg": 0.01}, "lowest_empty_state_shares": {"O": 0.21, "Si": 0.0, "Hf": 0.04, "Ti": 0.75, "Mg": 0.0}, "threshold_shift_V": 0.221, "largest_force_left_eV_per_angstrom": 0.088, "dopants": {"Mg": {"effective_coordination_number": 3.9, "oxygen_bond_angstrom": 2.043, "share_of_its_oxygens_on_Si": 0.17, "share_of_its_oxygens_on_Hf": 0.67}, "Ti": {"effective_coordination_number": 4.46, "oxygen_bond_angstrom": 1.885, "share_of_its_oxygens_on_Si": 0.3, "share_of_its_oxygens_on_Hf": 0.74}}, "Si_O_Si_bridges": 43, "oxygens_on_one_Si": 10, "O_O_bonds": 0}, "structure_from_the_learned_potentials": {"cell_angstrom": [10.5, 10.5, 29.0], "elements": "O O O O O Si Si O Si Si Si Si O O O O O O Si O O O Si O Si Si O Si Si O O O O O O Si O O O O Si O O O O Si Si Si O O O Si Si Si O O O O O O O Si O O O Si O O Si Si O O Hf Hf O Hf Hf O Hf O O O O O Hf O O O O Hf O O Hf Hf Hf Hf Hf O Hf O O Hf Hf O O O O O O O O Hf O O Hf O Hf O O O O O Hf O O Hf O O O O O Hf O O O O Hf O Hf O O O Hf O O O O O O Ti O O O O Ti Ti Mg O O Ti O Mg Ti O Ti O", "tags": "1110001010101101001111000100110001011100111010110101001111011100011100002121211222111211111221211111222121112222222222212111111221222111211212221111111111111111111111", "positions_angstrom": [[7.275, 0.713, 9.779], [1.133, 7.833, 9.799], [9.156, 9.97, 13.316], [3.056, 2.138, 5.398], [9.836, 2.84, 7.691], [6.588, 8.017, 8.648], [8.344, 9.267, 12.083], [6.633, 6.939, 7.444], [2.682, 8.217, 9.419], [5.746, 5.693, 6.956], [6.122, 3.686, 11.435], [9.728, 3.36, 6.137], [9.122, 9.638, 10.68], [1.357, 4.856, 16.11], [7.892, 8.933, 8.493], [2.266, 0.154, 11.074], [4.562, 0.267, 6.566], [6.863, 2.815, 7.631], [7.736, 6.533, 11.002], [2.533, 2.655, 11.732], [6.777, 2.251, 11.936], [6.604, 7.25, 10.069], [1.737, 2.535, 6.232], [1.404, 1.349, 7.308], [3.181, 6.99, 6.811], [0.283, 6.426, 9.992], [0.522, 5.616, 8.64], [4.098, 9.515, 7.432], [10.389, 0.555, 13.515], [3.732, 9.625, 13.023], [2.936, 9.624, 8.584], [5.341, 8.984, 8.321], [10.031, 4.957, 6.262], [0.248, 1.395, 12.207], [1.696, 6.51, 6.41], [1.481, 1.558, 11.159], [3.616, 8.477, 10.719], [0.062, 5.591, 13.737], [3.284, 7.019, 8.446], [5.412, 4.876, 8.317], [3.679, 9.946, 11.442], [0.701, 1.807, 9.75], [7.125, 5.025, 11.38], [1.871, 3.975, 7.0], [4.81, 4.013, 12.297], [6.883, 3.196, 6.036], [1.35, 5.838, 12.75], [3.384, 3.463, 12.922], [3.531, 8.483, 6.309], [2.489, 4.795, 13.181], [0.426, 2.668, 5.276], [7.285, 6.976, 16.352], [5.512, 3.273, 8.431], [0.095, 1.511, 8.264], [9.165, 6.474, 10.219], [8.045, 7.654, 12.194], [0.901, 5.581, 11.217], [7.89, 7.094, 17.905], [6.562, 4.777, 5.907], [4.868, 0.463, 10.984], [6.944, 10.079, 12.118], [8.462, 10.204, 9.282], [9.449, 0.382, 8.166], [4.343, 6.039, 6.231], [8.344, 2.953, 5.429], [6.442, 0.818, 11.192], [5.591, 3.082, 10.004], [6.065, 8.053, 16.266], [0.892, 5.282, 7.102], [4.426, 1.811, 6.189], [4.299, 2.592, 7.612], [5.72, 2.302, 5.341], [7.376, 1.759, 23.294], [0.352, 2.513, 19.768], [2.123, 0.616, 23.713], [0.468, 8.002, 19.56], [3.876, 1.766, 23.293], [5.552, 9.314, 20.082], [0.501, 2.986, 16.062], [2.12, 5.869, 23.721], [0.373, 3.019, 21.715], [9.123, 8.309, 23.663], [0.677, 7.685, 15.439], [5.756, 3.304, 17.184], [3.892, 2.737, 19.581], [5.628, 0.616, 23.717], [5.664, 6.842, 19.4], [2.165, 6.792, 19.581], [0.239, 0.744, 18.753], [7.354, 2.878, 19.531], [8.057, 1.993, 17.645], [0.371, 5.545, 21.907], [3.871, 7.019, 23.291], [2.195, 0.197, 18.387], [9.124, 9.677, 22.184], [5.406, 5.154, 18.08], [7.332, 8.214, 19.594], [3.64, 4.134, 18.125], [0.579, 9.7, 16.016], [1.405, 1.048, 16.588], [9.121, 5.867, 23.724], [0.373, 1.762, 23.294], [5.625, 9.68, 22.188], [5.535, 4.145, 19.993], [5.623, 5.872, 23.72], [2.144, 9.334, 20.069], [0.094, 6.284, 18.113], [2.003, 4.136, 20.048], [7.376, 0.294, 21.896], [5.623, 3.058, 23.668], [9.124, 3.054, 23.676], [2.122, 9.683, 22.185], [2.12, 8.31, 23.657], [0.372, 8.271, 21.704], [7.374, 7.016, 23.293], [0.372, 0.298, 21.898], [9.123, 4.426, 22.202], [7.383, 3.017, 21.715], [5.62, 8.312, 23.663], [10.018, 1.571, 14.735], [3.874, 8.271, 21.705], [9.056, 6.887, 20.11], [1.933, 5.195, 18.198], [3.956, 9.25, 18.064], [1.079, 10.052, 14.021], [5.483, 0.17, 18.134], [3.791, 6.595, 17.547], [7.378, 8.266, 21.707], [3.872, 5.544, 21.908], [3.648, 2.659, 14.277], [3.877, 0.297, 21.901], [5.623, 4.432, 22.199], [2.125, 3.057, 23.668], [5.756, 1.616, 19.594], [9.228, 9.364, 19.904], [7.504, 4.593, 18.382], [0.372, 7.018, 23.29], [7.328, 9.828, 18.382], [3.924, 7.918, 19.603], [9.122, 0.611, 23.714], [9.295, 4.163, 20.031], [7.375, 5.543, 21.907], [2.12, 4.43, 22.197], [3.875, 3.019, 21.711], [2.81, 9.238, 15.801], [3.804, 1.378, 18.003], [0.977, 8.975, 17.872], [9.245, 10.239, 16.659], [8.597, 6.904, 15.44], [2.611, 8.567, 13.986], [3.826, 7.306, 14.685], [5.883, 0.514, 16.267], [9.322, 4.141, 16.101], [8.89, 1.623, 19.988], [4.157, 7.974, 16.27], [10.338, 6.122, 15.439], [5.037, 2.178, 15.552], [2.217, 1.579, 19.933], [1.798, 7.387, 12.86], [7.457, 3.644, 16.386], [6.523, 5.515, 16.268], [7.809, 0.834, 15.75], [9.027, 5.647, 18.851], [0.668, 3.416, 18.012], [8.955, 0.353, 18.503], [7.082, 2.602, 15.051]]}, "structure_after_r2SCAN": {"cell_angstrom": [10.5, 10.5, 29.0], "elements": "O O O O O Si Si O Si Si Si Si O O O O O O Si O O O Si O Si Si O Si Si O O O O O O Si O O O O Si O O O O Si Si Si O O O Si Si Si O O O O O O O Si O O O Si O O Si Si O O Hf Hf O Hf Hf O Hf O O O O O Hf O O O O Hf O O Hf Hf Hf Hf Hf O Hf O O Hf Hf O O O O O O O O Hf O O Hf O Hf O O O O O Hf O O Hf O O O O O Hf O O O O Hf O Hf O O O Hf O O O O O O Ti O O O O Ti Ti Mg O O Ti O Mg Ti O Ti O", "tags": "1110001010101101001111000100110001011100111010110101001111011100011100002121211222111211111221211111222121112222222222212111111221222111211212221111111111111111111111", "positions_angstrom": [[7.291, 0.703, 9.795], [1.151, 7.816, 9.833], [9.213, 9.82, 13.319], [3.056, 2.138, 5.398], [9.836, 2.84, 7.691], [6.588, 8.017, 8.648], [8.354, 9.22, 12.071], [6.633, 6.939, 7.444], [2.69, 8.214, 9.421], [5.746, 5.693, 6.956], [6.124, 3.671, 11.421], [9.728, 3.36, 6.137], [9.128, 9.608, 10.674], [1.313, 4.588, 16.15], [7.892, 8.933, 8.493], [2.294, 0.11, 11.084], [4.562, 0.267, 6.566], [6.863, 2.815, 7.631], [7.737, 6.51, 10.993], [2.53, 2.627, 11.689], [6.788, 2.247, 11.937], [6.612, 7.245, 10.065], [1.737, 2.535, 6.232], [1.404, 1.349, 7.308], [3.181, 6.99, 6.811], [0.296, 6.409, 10.004], [0.522, 5.616, 8.64], [4.098, 9.515, 7.432], [10.434, 0.401, 13.548], [3.78, 9.578, 13.034], [2.936, 9.624, 8.584], [5.341, 8.984, 8.321], [10.031, 4.957, 6.262], [0.311, 1.287, 12.276], [1.696, 6.51, 6.41], [1.487, 1.502, 11.166], [3.64, 8.452, 10.716], [0.049, 5.428, 13.74], [3.284, 7.019, 8.446], [5.412, 4.876, 8.317], [3.709, 9.914, 11.449], [0.677, 1.76, 9.774], [7.127, 5.004, 11.361], [1.871, 3.975, 7.0], [4.807, 3.999, 12.275], [6.883, 3.196, 6.036], [1.34, 5.744, 12.774], [3.399, 3.397, 12.886], [3.531, 8.483, 6.309], [2.494, 4.715, 13.195], [0.426, 2.668, 5.276], [7.239, 6.743, 16.404], [5.512, 3.273, 8.431], [0.095, 1.511, 8.264], [9.177, 6.465, 10.228], [8.028, 7.619, 12.194], [0.908, 5.551, 11.226], [7.864, 6.848, 17.948], [6.562, 4.777, 5.907], [4.896, 0.433, 11.006], [6.989, 10.086, 12.149], [8.472, 10.196, 9.283], [9.449, 0.382, 8.166], [4.343, 6.039, 6.231], [8.344, 2.953, 5.429], [6.466, 0.807, 11.208], [5.592, 3.06, 9.998], [6.027, 7.834, 16.356], [0.892, 5.282, 7.102], [4.426, 1.811, 6.189], [4.299, 2.592, 7.612], [5.72, 2.302, 5.341], [7.323, 1.449, 23.34], [0.307, 2.225, 19.815], [2.07, 0.306, 23.759], [0.428, 7.712, 19.591], [3.822, 1.456, 23.34], [5.499, 9.022, 20.129], [0.448, 2.744, 16.131], [2.067, 5.56, 23.767], [0.319, 2.709, 21.761], [9.07, 7.999, 23.709], [0.586, 7.419, 15.553], [5.701, 3.06, 17.167], [3.852, 2.444, 19.627], [5.574, 0.306, 23.763], [5.612, 6.564, 19.421], [2.137, 6.511, 19.608], [0.19, 0.468, 18.81], [7.306, 2.603, 19.566], [8.021, 1.749, 17.68], [0.317, 5.235, 21.953], [3.818, 6.71, 23.337], [2.145, -0.079, 18.437], [9.07, 9.367, 22.231], [5.341, 4.884, 18.106], [7.274, 7.941, 19.634], [3.588, 3.855, 18.19], [0.516, 9.435, 16.052], [1.364, 0.769, 16.649], [9.068, 5.558, 23.77], [0.319, 1.452, 23.34], [5.571, 9.37, 22.234], [5.489, 3.85, 20.033], [5.57, 5.562, 23.767], [2.098, 9.038, 20.112], [0.049, 6.007, 18.203], [1.943, 3.848, 20.101], [7.322, -0.016, 21.942], [5.569, 2.748, 23.714], [9.071, 2.744, 23.723], [2.069, 9.373, 22.231], [2.066, 8.001, 23.703], [0.319, 7.961, 21.75], [7.32, 6.706, 23.339], [0.319, -0.012, 21.945], [9.069, 4.116, 22.248], [7.329, 2.707, 21.761], [5.566, 8.002, 23.709], [10.014, 1.387, 14.777], [3.82, 7.962, 21.751], [8.982, 6.597, 20.173], [1.889, 4.917, 18.246], [3.911, 8.974, 18.089], [1.1, 9.882, 14.086], [5.432, -0.096, 18.104], [3.745, 6.314, 17.544], [7.324, 7.956, 21.753], [3.819, 5.234, 21.954], [3.699, 2.532, 14.195], [3.823, -0.012, 21.947], [5.57, 4.122, 22.245], [2.072, 2.747, 23.715], [5.723, 1.337, 19.586], [9.18, 9.072, 19.941], [7.441, 4.33, 18.43], [0.318, 6.708, 23.337], [7.277, 9.574, 18.439], [3.879, 7.651, 19.639], [9.068, 0.301, 23.761], [9.235, 3.873, 20.076], [7.322, 5.234, 21.953], [2.067, 4.12, 22.244], [3.822, 2.709, 21.758], [2.768, 8.97, 15.83], [3.754, 1.099, 18.052], [0.922, 8.704, 17.913], [9.198, 10.002, 16.691], [8.526, 6.652, 15.461], [2.692, 8.476, 13.972], [3.895, 7.167, 14.631], [5.849, 0.294, 16.258], [9.284, 3.916, 16.18], [8.826, 1.332, 20.027], [4.116, 7.703, 16.287], [10.27, 5.867, 15.46], [5.047, 1.974, 15.486], [2.17, 1.294, 19.982], [1.778, 7.293, 12.94], [7.409, 3.423, 16.417], [6.467, 5.288, 16.32], [7.788, 0.621, 15.797], [8.967, 5.369, 18.911], [0.628, 3.145, 18.074], [8.906, 0.073, 18.561], [7.085, 2.377, 15.072]]}, "run_times": ["melt and quench of 2 cells with the learned potential PET-MAD, 64 runs (166 atoms): 2,293 to 5,733 s each on 4 vCPUs (AMD EPYC, Intel Xeon).", "r²SCAN relaxation, 127 runs (166 atoms): 90 to 1,188 s each on 16 vCPUs (AMD EPYC, Intel Xeon).", "HSE06 single point, 4 runs (166 atoms): 429 to 590 s each on 16 vCPUs (AMD EPYC)."]}